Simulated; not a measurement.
{"formula": "MgZn2Al2", "space_group": "I4/mmm", "property": "orbital make-up of the electronic states", "method": {"name": "r²SCAN, with Löwdin's projections of the states", "program": "our DFT code", "known_error": "In our tests on 61 crystals, our DFT code and VASP agreed within 0.05 eV on a centre and 1 point on a share nine times in ten, but another choice of orbitals often changes a share by 10 to 60% of itself, and typically moves a centre by 0.1 eV, or by 0.3 for an early metal's d and 0.7 for a metal's p."}, "notes": ["Our DFT code projects the states on free atoms' orbitals, made orthogonal by Löwdin's method, and our own script averages over energy, so counts and shares are approximate.", "A shell's centre is the mean energy of the middle 80% of its filled states, over all its element's atoms, and its marks are the means around their 10% and 90% points. Its count includes its share of the bonds, so a formally empty shell has one too.", "In our tests against measurement (in arXiv:1505.05245 and arXiv:2007.11150), r²SCAN put the d states of Zn and Cd 1.6 to 3.2 eV too high.", "Energies are from the Fermi level, and states are counted down to −17 eV. A shell may have gaps between its marks, so its centre is a mean and needn't be a level. Weight in a distant band can pull a mark far out, and the centre too.", "Densities of states are of both spins, and are converged to about 5%, except beside narrow peaks and in dips. Those at the Fermi level are averaged over about 0.1 eV, so beside a steep edge they take in its tail."], "caution": "Some of these results are doubtful; see the notes after them.", "structure": {"cell": {"a": 3.886, "c": 11.611}, "sites": [["Mg", "2a", 0, 0, 0], ["Zn", "4e", 0, 0, 0.3973], ["Al", "4d", 0, 0.5, 0.25]], "relaxed_in": "r²SCAN", "starting_structure": "a guess, made by putting other elements into another crystal's structure, and relaxing or resizing it with learned potentials"}, "values": {"filled_shells": {"Zn 3d": {"electrons_per_atom": 9.9, "centre_eV": -7.72, "lower_mark_eV": -8.1, "upper_mark_eV": -7.4}, "Al 3p": {"electrons_per_atom": 2.8, "centre_eV": -3.6, "lower_mark_eV": -8.0, "upper_mark_eV": -0.6}}, "states_at_the_fermi_level_per_eV_per_atom": 0.24, "mean_states_per_eV_per_atom_in_ranges_from_the_fermi_level": {"−1.5 to 0 eV": 0.37, "−0.3 to 0 eV": 0.28, "0 to 0.3 eV": 0.23, "0 to 1.5 eV": 0.23}, "shares_at_the_fermi_level_percent": {"Al 3p": 53, "Zn 3d": 2, "the rest": 45}, "states_at_the_fermi_level_per_eV_per_atom_of_its_element": {"Zn 3d": 0.009, "Al 3p": 0.32}}, "ground_state": {"method": "r²SCAN", "program": "our DFT code", "energy_above_hull_meV_per_atom": 75, "magnetic_order": "none"}, "notes_on_the_results": {"notes": ["Within 1.5 eV of the Fermi level the density of states, per eV and atom and averaged over about 0.1 eV, is highest (0.43) at −0.80 eV. Within 1.5 eV of the Fermi level it is lowest (0.21) at +0.80 eV.", "The rest of the states lies in shells that aren't named, such as most elements' outer s, or in no orbital, as between the atoms. At the Fermi level it is so large that the named shells are a poor description. Most metals' empty p shells aren't projected on, so their neighbours' counts and shares take in part of that weight."]}, "run_times": {"this_property": ["Our DFT code, r²SCAN single point with density of states (5 atoms, 10×10×10 k-mesh, 18×18×18 k-mesh for the density of states): 8 s on 16 vCPUs (AMD EPYC)."]}}